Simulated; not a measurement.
{"formula": "Sr4MgRh3O12", "space_group": "Im-3m", "property": "magnetic ground state among collinear orders", "method": {"name": "r²SCAN", "program": "dft", "known_error": "On oxides and halides that come out as metals without a U in our tests, it told rightly whether a magnet has a net moment or is an antiferromagnet in 25 of 44, and gave moments to 32 of 38 that have no magnetic order. Its competing phases and elements may have used any of our builds. Put on one zero, their energies agreed within 0.13 meV per atom in nine of ten, but about one magnetic run in fifty ended in another state."}, "notes": ["The moments are spins alone, and a site's is that within a sphere whose radius is about 0.4 of its atom's shortest bond. That holds only a third to three quarters of a 4d or 5d ion's spin.", "A label such as O1 counts that element's sites, in the structure's order.", "Without a U, r²SCAN can turn an insulating oxide or halide with moments into a metal.", "r²SCAN can give a metal moments that are too large, or that the real one lacks, and can choose the wrong order."], "caution": "Some of these results are doubtful; see the notes after them.", "structure": {"cell": {"a": 7.874}, "sites": [["Sr", "8c", 0.25, 0.25, 0.25], ["Mg", "2a", 0, 0, 0], ["Rh", "6b", 0, 0.5, 0.5], ["O", "12d", 0.25, 0, 0.5], ["O", "12e", 0.257, 0, 0]], "relaxed_in": "r²SCAN", "starting_structure": "a calculated one from the Alexandria database"}, "values": {"magnetic_order": "ferromagnetic", "kind_of_order_is_decided_in_this_method": true, "net_moment_μB_per_formula_unit": 6.12, "magnetisation_T": 0.29, "site_moments_μB": {"Rh": 1.0, "O1": 0.15, "O2": 0.21}, "spin_polarisation_at_fermi_level_percent": -70, "list_of_orders": [{"order": "parallel spins", "energy_meV_per_magnetic_atom": 0}, {"order": "spins opposed in 1/6 of the Rh–Rh pairs at 3.94 Å and 1/3 at 5.57 Å", "energy_meV_per_magnetic_atom": 32}, {"order": "spins opposed in 1/3 of the Rh–Rh pairs at 3.94 Å and half at 5.57 Å", "energy_meV_per_magnetic_atom": 59}, {"order": "spins opposed in 1/3 of the Rh–Rh pairs at 3.94 Å and 2/3 at 5.57 Å", "energy_meV_per_magnetic_atom": 60}, {"order": "spins opposed in all of the Rh–Rh pairs at 3.94 Å and none at 5.57 Å (0.6 μB on Rh)", "energy_meV_per_magnetic_atom": 105}]}, "ground_state": {"method": "r²SCAN", "program": "dft", "energy_above_hull_meV_per_atom": 37}, "notes_on_the_results": {"notes": ["By their coarse meshes of k-points, the list's energies can be several meV off.", "The polarisation is averaged over about 0.1 eV, and is negative since it favours the minority spin.", "The pairs that O bridges at over 140° are Rh–O–Rh at 3.94 Å (180°).", "This is the lowest state found from 15 collinear starts. The list's distances and energies, per Rh, are from rougher runs with fewer k-points, on the structure relaxed from parallel spins. With the two compared states relaxed and with the full k-points, the best other state of short period (spins opposed in 1/3 of the pairs at 3.94 Å and half at 5.57 Å) lies 51 meV per Rh higher. An order that turns over less often, as with two layers up and two down, or unevenly, as with one spin in four, lies closer to parallel spins, at +29 meV per Rh with the full k-points, but isn't counted as the best other state. The list leaves out further states, from +110 up.", "It isn't a half-metal: the minority spin has a gap of 0.10 eV, but the Fermi level lies 0.27 eV above it.", "The ground state leaves out spin–orbit coupling, which is strong on Rh, and can change or remove the moments, and with them the order and any gap."]}}